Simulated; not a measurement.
{"formula": "Er3GaS6", "space_group": "Cmc2_1", "property": "piezoelectric response", "method": {"name": "r²SCAN, from the Berry phases and stresses of strained cells, the Born charges and the vibrations at Γ, at 0 K", "program": "our DFT code", "known_error": "In our tests of r²SCAN on three crystals like wurtzite, d₃₃ was 2 to 20% from the measured one, and a soft crystal's coefficients, or those whose electrons' and atoms' parts largely cancel, can be much further off; none of those tests used our PAW files with 4f in the core."}, "notes": ["The coefficients are the independent ones of one domain, in Voigt's notation, with x along a and y in the plane of a and b. e is for a held strain, and d for a free crystal. Both change sign in the inverted crystal.", "The remaining notes are on the crystal's structure and ground state.", "Er is calculated as trivalent, with its 4f electrons held in the core, so their moment and levels are left out. Its PAW file is pslibrary's, regenerated with an added f projector that was set by agreement with VASP.", "The gap in r²SCAN is usually too narrow, but the 4f levels that are left out, above all Pr's and Tb's, can really lie inside a wide gap, and make the real one narrower still."], "values": {"largest_longitudinal_e_C_per_m2": 0.14, "largest_longitudinal_d_pC_per_N": 1.6, "largest_shear_d_pC_per_N": 2.8, "size_of_hydrostatic_d_pC_per_N": 0.9, "largest_longitudinal_g_mV_m_per_N": 13.9, "largest_thickness_coupling_k2_percent": 0.1, "largest_shear_thickness_coupling_k2_percent": 0.3, "largest_clamped_film_e31f_C_per_m2": 0.24, "largest_harvesting_figure_GPa": 0.5, "e_C_per_m2": {"e15": 0.07, "e24": -0.01, "e31": -0.09, "e32": -0.2, "e33": 0.14}, "d_pC_per_N": {"d15": 2.4, "d24": -0.4, "d31": -0.6, "d32": -1.9, "d33": 1.6}, "elastic_constants_GPa": {"C11": 151, "C12": 38.5, "C13": 45.1, "C22": 123, "C23": 36.1, "C33": 150, "C44": 26.8, "C55": 29.2, "C66": 25.9}}, "structure": {"cell": {"a": 10.581, "b": 13.147, "c": 6.39}, "sites": [["Er", "4a", 0, 0.0975, 0], ["Er", "8b", 0.1849, 0.4006, 0.09], ["Ga", "4a", 0, 0.2987, 0.6259], ["S", "4a", 0, 0.2826, 0.2739], ["S", "4a", 0, 0.4596, 0.7726], ["S", "8b", 0.1659, 0.232, 0.8067], ["S", "8b", 0.1628, 0.0311, 0.2936]], "relaxed_in": "r²SCAN", "starting_structure": "a measured one from the Crystallography Open Database"}, "ground_state": {"method": "r²SCAN", "program": "our DFT code", "energy_above_hull_meV_per_atom": 0, "magnetic_order_without_4f_moments": "none"}, "notes_on_the_results": {"notes": ["The longitudinal e is largest in size along c, at +0.14 C/m². Of that, +0.29 comes from the electrons with the atoms held, and −0.15 from the atoms' shifts, to which the vibration at 337 cm⁻¹ (84% S and 14% Ga, by kinetic energy) gives −0.14.", "A plate's most nearly longitudinal thickness vibration has a coupling k² of up to 0.1%, with the plate's normal along c. Along it, the static permittivity with the cell held is 12.6, and the stiffness against stretching is 150 GPa. A shear thickness vibration's k² is up to 0.3%, with the normal along (x, y, z) = (0.00, 0.58, 0.82). Its motion is along (x, y, z) = (0.00, 0.91, −0.42), with an e of 0.13 C/m² in size and a stiffness at zero field of 45.1 GPa. The static permittivity along that normal is 12.6.", "In a film that its substrate holds in the plane, the transverse coefficient e₃₁,f, which is the charge on its faces for a stretch in the plane, is up to 0.24 C/m² in size, with the film's normal along c. With that normal, e₃₁,f is −0.24 C/m² for a stretch along (x, y, z) = (0.00, 1.00, 0.00), against −0.13 for one across that. Of the −0.24, −0.22 comes from the electrons with the atoms held, and −0.02 from the atoms' shifts. The harvesting figure e₃₁,f²/ε is up to 0.50 GPa, with the normal along c, where the film's relative permittivity is 12.7.", "In size, the largest longitudinal d is 1.6 pC/N, along c. The largest voltage coefficient g of a plate with electrodes on its faces, which is d over the free crystal's permittivity, both along its normal, is 13.9 mV m/N, along c. The largest shear coefficient of any cut is 2.8 pC/N in size, with the field along (x, y, z) = (0.00, 0.56, 0.83), and the shear in a plane that contains the field. The hydrostatic coefficient, which is the polarisation that an equal pressure on all sides gives, is 0.9 pC/N in size. For a field along the polar axis, in whichever sense gives the larger result, the least of the three principal strain coefficients is −1.6 pC/N."]}, "run_times": {"this_property": ["Our DFT code, r²SCAN DFPT Γ-point phonons, permittivity and Born charges with their ground state (20 atoms, 48 k-points, 288-point k-mesh for the field's response in a reduced basis): 9.4 min on 16 vCPUs (AMD EPYC).", "Our DFT code, r²SCAN single point with Berry-phase polarisation, 7 runs (20 atoms, 36 k-points): 37 to 76 s each on 4 vCPUs (Intel Xeon), summing to 6.8 min.", "Together these used 3.0 vCPU-hours."]}}